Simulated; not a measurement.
{"material": "amorphous Ge₂₁Se₄₂S₃₇", "family": "infrared chalcogenide glasses", "design": {"base": "Se", "second": "Ge", "second_percent": 21, "third": "S", "third_percent": 37, "fourth": null, "fourth_percent": 0}, "nominal_atomic_percent": {"Ge": 21.0, "S": 37.0, "Se": 42.0}, "method": "One cell of this glass, which learned potentials quenched from the melt and DFT then relaxed. One cell's values scatter about the glass's. The melts were cooled under a load, which was chosen to bring six trial glasses near their measured densities. So fast a quench leaves more disorder than a real glass has, and the composition may really crystallise or unmix. VASP then calculated the cells in r²SCAN+rVV10 at one k-point, without spin. A cell counts as relaxed if no force is over 0.15 eV/Å. A learned potential proposes how the ions follow a strain or a field, and directions in which it slides are pinned. That can leave one cell's modulus a fifth too high. The moduli are Voigt's averages, an upper bound. Neighbours are counted within 0.4 Å of the sum of their covalent radii but not across four-membered rings, and their means are over the atoms. The mean bond length averages each kind of bond's median. The formation energy is from the elements' crystals and molecules, whose runs had their own cutoff and k-meshes, with no correction. The electrons' responses are plain r²SCAN's. The spectrum is of independent electrons on a finer mesh, with the empty bands raised by HSE06's shift. Tauc's line is fitted where α is 100,000 to 400,000 per cm. The index is at 1550 nm, from that spectrum alone. The index leaves out the defects' absorption, below the Tauc gap or under 0.25 eV in r²SCAN. A nearly gapless cell's index can be a fifth from the others'.", "check_against_measurements": {"summary": "Against measurements on chalcogenide films and glasses, this method's mean error, and its root-mean-square error in a change, were: density 3% low and 4% (32 cases, and 1 with no value); Young's modulus 14% low and 20% (32 cases); index 7% high and 11% (18 cases); dielectric constant κ 4% high and 24% (8 cases, and 2 with no value); Tauc gap 22% low and 29% (27 cases). Over amorphous materials of all sorts, they were 1% high and 2% for 50 bond lengths, and 1% high and 13% for 53 coordination numbers. Between like materials the Tauc gap did no better than predicting no change. There were too few cases to judge dielectric constant κ. No formation energy or thermal conductivity was compared.", "properties": {"density": {"bar": "met", "least_change_taken_as_resolved": "10%"}, "Young's modulus": {"bar": "missed, with an error in a change of 20%, against a bar of 13% and 44% for predicting no change", "least_change_taken_as_resolved": "22%"}, "refractive index": {"bar": "missed, with an error in a change of 11%, against a bar of 3.5% and 22% for predicting no change", "least_change_taken_as_resolved": "13%"}, "mean bond length": {"bar": "missed, with an error in a change of 2.7% among films, against a bar of 2% and 22% for predicting no change", "least_change_taken_as_resolved": "4%"}, "mean coordination number": {"bar": "missed, with an error in a change of 13% (15% among films), against a bar of 10% and 69% for predicting no change", "least_change_taken_as_resolved": "17%"}}, "failed": {"Tauc gap, between like materials": "an error in a change of 29%, against a bar of 9% and 24% for predicting no change"}}, "atoms_in_the_cell": {"Ge": 21, "S": 37, "Se": 42}, "density_g_per_cm3": 3.389, "youngs_modulus_gpa": 13.551, "mean_coordination": 2.42, "mean_bond_length_angstrom": 2.284, "formation_energy_ev_per_atom": -0.127, "bulk_modulus_gpa": 9.809, "shear_modulus_gpa": 5.336, "failures": [], "structure_from_the_learned_potential": {"cubic_cell_side_angstrom": 14.426, "positions_angstrom": {"Ge": [[0.229, 8.03, 8.858], [3.351, 8.583, 0.598], [7.021, 12.554, 9.971], [7.037, 2.634, 13.433], [1.914, 7.234, 12.1], [14.361, 9.596, 6.201], [1.524, 13.957, 11.61], [12.354, 0.711, 8.35], [12.963, 10.783, 1.567], [10.718, 3.78, 8.324], [9.865, 12.154, 12.291], [13.003, 13.034, 14.028], [1.217, 1.726, 2.393], [9.341, 10.963, 1.147], [12.654, 2.42, 3.673], [4.328, 2.095, 1.0], [4.788, 0.438, 11.447], [9.726, 6.777, 9.024], [10.485, 13.034, 9.115], [12.581, 5.724, 10.534], [6.298, 11.782, 3.804]], "S": [[0.986, 0.386, 4.155], [9.352, 10.326, 13.434], [13.398, 12.97, 1.812], [10.902, 5.803, 7.414], [11.735, 2.37, 6.947], [7.863, 5.822, 6.029], [10.693, 1.314, 3.38], [10.881, 0.612, 10.022], [8.384, 12.593, 3.908], [2.843, 5.325, 8.735], [5.202, 13.772, 9.537], [11.106, 11.471, 10.586], [1.255, 5.109, 11.864], [6.361, 2.007, 11.38], [4.51, 13.379, 13.143], [6.116, 10.623, 1.89], [9.264, 6.113, 0.797], [11.685, 3.703, 10.329], [11.925, 13.143, 7.42], [8.06, 13.37, 11.767], [14.118, 1.555, 5.236], [6.168, 8.515, 4.929], [6.101, 4.587, 13.985], [10.994, 10.215, 2.409], [0.802, 8.776, 10.874], [13.577, 2.056, 1.669], [2.767, 1.36, 11.245], [7.845, 9.543, 2.027], [14.056, 5.894, 8.869], [3.361, 2.773, 6.512], [2.924, 12.332, 12.321], [14.247, 9.282, 2.661], [3.143, 13.718, 6.84], [2.785, 10.352, 1.878], [11.163, 7.426, 10.649], [4.738, 13.395, 3.723], [4.712, 2.855, 8.015]], "Se": [[12.727, 5.289, 1.755], [8.399, 3.376, 8.536], [6.038, 10.389, 10.136], [8.001, 9.219, 10.496], [12.939, 9.474, 8.1], [1.624, 3.954, 7.33], [4.29, 7.265, 11.922], [2.708, 11.584, 6.834], [10.765, 13.832, 13.692], [12.559, 4.758, 4.07], [4.033, 3.822, 13.817], [0.691, 11.726, 5.537], [0.643, 13.196, 9.541], [2.818, 7.219, 3.51], [3.155, 9.494, 3.915], [8.162, 5.208, 9.99], [11.226, 6.994, 1.358], [14.144, 0.363, 12.931], [8.754, 8.771, 8.258], [6.385, 1.004, 0.601], [4.649, 9.246, 13.149], [13.649, 5.468, 12.65], [8.138, 3.798, 3.168], [1.727, 8.231, 7.02], [8.223, 7.647, 4.859], [9.391, 2.927, 13.449], [0.23, 0.971, 8.798], [5.078, 14.022, 5.823], [4.308, 2.887, 3.235], [6.225, 10.505, 5.849], [6.602, 4.57, 4.715], [4.86, 5.103, 7.979], [2.162, 3.813, 3.016], [1.238, 7.838, 14.272], [9.441, 5.274, 13.194], [4.502, 6.964, 1.893], [9.2, 2.225, 4.655], [8.41, 12.679, 8.06], [13.057, 8.662, 4.409], [13.304, 10.72, 13.626], [2.53, 0.57, 0.836], [8.827, 13.185, 1.824]]}}, "structure_relaxed_by_dft": {"cubic_cell_side_angstrom": 14.348, "positions_angstrom": {"Ge": [[0.301, 8.1, 8.927], [3.483, 8.644, 0.659], [6.784, 12.331, 9.885], [6.956, 2.472, 13.114], [1.894, 7.347, 12.183], [0.151, 9.736, 6.276], [1.267, 13.896, 11.584], [12.195, 0.719, 8.15], [12.998, 10.893, 1.593], [10.713, 3.838, 8.354], [9.706, 11.983, 12.173], [12.777, 13.148, 13.954], [1.144, 1.887, 2.296], [9.444, 10.7, 1.131], [12.481, 2.623, 3.563], [4.298, 2.139, 0.909], [4.553, 0.289, 11.309], [9.807, 6.873, 8.994], [10.322, 12.971, 8.996], [12.605, 5.764, 10.598], [6.447, 11.454, 3.774]], "S": [[0.868, 0.569, 4.071], [9.485, 10.098, 13.315], [13.062, 13.126, 1.831], [11.014, 5.857, 7.443], [11.549, 2.444, 6.84], [8.136, 5.628, 5.98], [10.594, 1.461, 2.999], [10.805, 0.61, 9.906], [8.559, 12.166, 3.904], [2.918, 5.128, 8.916], [4.897, 13.44, 9.446], [10.963, 11.39, 10.441], [1.24, 5.197, 12.075], [6.186, 1.783, 11.113], [4.272, 13.246, 13.076], [6.233, 10.278, 1.854], [9.229, 5.192, 1.086], [11.752, 3.722, 10.324], [11.654, 13.097, 7.209], [7.745, 13.015, 11.779], [13.935, 1.764, 5.13], [6.194, 8.233, 4.921], [6.118, 4.486, 13.614], [11.145, 9.934, 2.343], [0.724, 8.859, 10.974], [13.42, 2.316, 1.553], [2.57, 1.291, 11.068], [7.966, 9.203, 1.935], [14.145, 5.929, 8.987], [3.369, 2.986, 6.333], [2.636, 12.237, 12.323], [0.144, 9.655, 2.742], [3.324, 13.977, 6.489], [3.031, 10.477, 1.93], [11.19, 7.477, 10.683], [4.991, 13.153, 3.519], [4.521, 2.487, 7.939]], "Se": [[12.717, 5.899, 2.055], [8.394, 3.509, 8.656], [5.925, 10.113, 9.914], [8.012, 9.198, 10.357], [12.933, 9.48, 8.055], [1.683, 4.057, 7.228], [4.26, 7.312, 11.884], [2.809, 11.919, 7.03], [10.484, 13.764, 13.52], [12.474, 4.947, 4.174], [4.024, 3.771, 13.547], [0.832, 11.901, 5.668], [0.315, 13.033, 9.571], [2.761, 7.359, 3.573], [3.327, 9.591, 3.962], [8.191, 5.417, 10.02], [10.594, 6.812, 1.569], [13.911, 0.579, 12.893], [8.915, 8.883, 8.171], [6.325, 0.952, 0.492], [4.764, 9.268, 13.102], [13.537, 5.529, 12.777], [7.447, 3.166, 3.396], [1.922, 8.418, 7.216], [8.182, 7.329, 4.566], [9.322, 2.702, 12.905], [0.173, 0.816, 8.578], [5.313, 14.02, 5.537], [4.3, 3.168, 3.049], [6.357, 10.228, 5.85], [6.569, 4.279, 5.265], [4.951, 4.673, 8.387], [2.092, 3.994, 2.743], [1.278, 8.102, 14.328], [9.323, 5.017, 13.196], [4.422, 6.9, 1.975], [8.897, 1.537, 4.358], [8.203, 12.657, 8.011], [13.356, 8.764, 4.419], [13.345, 10.883, 13.562], [2.46, 0.634, 0.799], [8.946, 12.91, 1.844]]}}, "run_times": ["melt and quench on a learned NEP in LAMMPS, and an anneal on PET-MAD-S 1.6, 6 runs (100 atoms): 979 to 1,046 s each on 4 vCPUs (AMD EPYC).", "r²SCAN+rVV10 relaxation in VASP, 6 runs (100 atoms): 291 to 3,362 s each on 16 vCPUs (AMD EPYC, Intel Xeon).", "r²SCAN response to a field in VASP, 4 runs (100 atoms): 950 to 3,605 s each on 16 vCPUs (AMD EPYC, Intel Xeon).", "r²SCAN+rVV10 force constants in VASP, 4 runs (100 atoms): 638 to 1,057 s each on 16 vCPUs (AMD EPYC).", "r²SCAN+rVV10 elastic constants in VASP, 6 runs (100 atoms): 756 to 1,438 s each on 16 vCPUs (AMD EPYC, Intel Xeon).", "HSE06 levels in VASP, 4 runs (100 atoms): 134 to 178 s each on 16 vCPUs (Intel Xeon).", "r²SCAN optical spectrum in VASP, 4 runs (100 atoms): 353 to 997 s each on 16 vCPUs (AMD EPYC, Intel Xeon)."]}